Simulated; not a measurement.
{"material": "amorphous SiO₂/largely crystalline HfO₂ with an oxide layer of 50% In and 50% U", "family": "dipole layers between amorphous silica and largely crystalline hafnia", "design": {"dopant": "U", "codopant": "In", "share": 50}, "added_cations_1e14_per_cm2": {"In": 3.63, "U": 3.63}, "method": "Learned potentials made this structure. NEP89 quenched the two films, and PET-MAD relaxed them, and then, with every mass set to 25 u, melted the middle of the stack at 5000 K, held it at 3200 K for 4.5 ps, cooled it to 1400 K in 9 ps and then to 100 K, and relaxed it. r²SCAN at 500 eV (PAW, Γ point, dipole correction) then relaxed it for up to 12 steps, towards 0.12 eV/Å. Atoms tagged 0 stayed where the potentials put them, and those tagged 2 moved as one body. The undoped stacks' and crystalline oxides' values were calculated beforehand in the DFT code, with the same PAW files. A threshold shift is the vacuum step of a blank, which is the same stack with a layer of HfO₂, less this stack's.", "check_against_measurements": "This method missed its check: for six elements, differences between mean shifts were 0.32 V off, where 0.25 was allowed and predicting no change gives 0.44. That supports a large change's direction, and not its size. The other quantities are unchecked. No measured shift was compared for In. No measured shift was compared for U.", "limits": "There is no silicon channel, gate metal or fixed charge, and the layer was put at the interface by hand. The potentials have no explicit long-range electrostatics. PET-MAD's energies favour large dipoles more than r²SCAN's do, so it probably exaggerates differences between layers. The slab's free faces can set its gap. The melt's height is fixed by an assumed volume for each oxide, which the added thickness mostly repeats.", "note": "This is one small glass. Its step scatters from glass to glass by 0.6 to 1.2 V, depending on the layer, so only the mean of many is a prediction. A state's shares are as the DFT code divides it among the atoms, and another division would give other shares.", "zero_of_the_shifts": "The blank only adds HfO₂ to HfO₂, which should shift nothing, yet its vacuum step lies 0.26 ± 0.05 V from that of the stack with no layer, for an unknown cause. So the zero of these shifts is unsure by about that much, and those from the blank were mostly more negative than the measured ones. This layer's mean shift is negative from the blank and positive from the stack with no layer, so the calculation doesn't show which way it moves a threshold.", "threshold_shift_of_all_cells_V": {"mean": -0.14, "standard_error": 0.062, "cells": 125, "mean_from_the_stack_with_no_layer": 0.115}, "r2SCAN": {"vacuum_step_hafnia_less_silica_eV": -1.47, "slab_gap_eV": 0.347, "highest_filled_state_shares": {"O": 0.95, "Si": 0.04, "Hf": 0.0, "U": 0.01, "In": 0.0}, "lowest_empty_state_shares": {"O": 0.13, "Si": 0.01, "Hf": 0.0, "U": 0.86, "In": 0.0}, "threshold_shift_V": 0.105, "largest_force_left_eV_per_angstrom": 0.119, "dopants": {"In": {"effective_coordination_number": 4.55, "oxygen_bond_angstrom": 2.09, "share_of_its_oxygens_on_Si": 0.2, "share_of_its_oxygens_on_Hf": 0.4}, "U": {"effective_coordination_number": 4.87, "oxygen_bond_angstrom": 2.048, "share_of_its_oxygens_on_Si": 0.4, "share_of_its_oxygens_on_Hf": 0.3}}, "Si_O_Si_bridges": 41, "oxygens_on_one_Si": 14, "O_O_bonds": 0}, "structure_from_the_learned_potentials": {"cell_angstrom": [10.5, 10.5, 30.0], "elements": "O O O O O Si Si O Si Si Si Si O O O O O O Si O O O Si O Si Si O Si Si O O O O O O Si O O O O Si O O O O Si Si Si O O O Si Si Si O O O O O O O Si O O O Si O O Si Si O O Hf O O O Hf Hf O O O O Hf O O Hf O O Hf O Hf O O O Hf O O O O O Hf Hf O O O O O O O Hf O O O O O O O Hf Hf Hf Hf O O O O O Hf O O Hf Hf O O Hf Hf O O Hf Hf O Hf Hf O O O O O U O O O O In O O O O U U O O U O O In O O In O In", "tags": "00011101110100101100001110110011101000110001010010101100001001111000111112211211212111211122221112222112222221121112112221112222221211211211122111111111111111111111111111", "positions_angstrom": [[0.65, 7.372, 8.823], [7.923, 1.244, 9.052], [8.606, 9.774, 6.039], [3.375, 3.034, 13.518], [3.576, 9.593, 11.08], [8.245, 6.626, 10.045], [7.054, 9.508, 6.482], [7.212, 6.396, 11.281], [8.478, 3.898, 9.599], [6.343, 5.023, 11.408], [3.577, 5.791, 7.414], [6.836, 0.915, 13.041], [9.646, 9.429, 8.347], [1.666, 3.479, 5.487], [9.114, 7.942, 10.361], [0.365, 2.667, 7.585], [0.473, 9.019, 15.283], [2.941, 6.934, 11.02], [6.63, 6.561, 7.217], [2.725, 1.775, 7.109], [2.504, 6.864, 6.815], [7.392, 6.573, 8.662], [3.094, 1.742, 14.533], [1.37, 6.123, 18.983], [6.927, 3.851, 14.266], [6.426, 0.661, 8.789], [5.493, 0.523, 10.067], [1.596, 5.905, 17.33], [10.016, 9.482, 6.779], [9.395, 3.806, 5.714], [9.396, 2.781, 10.338], [9.206, 5.321, 9.89], [1.102, 2.44, 12.302], [0.58, 0.2, 6.596], [6.839, 2.255, 13.947], [1.262, 1.297, 7.598], [8.175, 3.65, 8.027], [7.003, 2.709, 5.788], [7.068, 3.915, 10.46], [4.9, 5.27, 10.725], [0.353, 3.848, 6.438], [1.536, 0.612, 9.027], [5.041, 6.431, 7.506], [9.892, 0.199, 10.699], [3.737, 4.37, 6.668], [2.454, 8.403, 11.309], [5.783, 1.675, 6.097], [3.136, 2.977, 6.103], [5.054, 0.467, 19.388], [4.432, 2.27, 5.37], [7.734, 1.215, 11.727], [7.929, 3.869, 6.441], [3.338, 5.482, 10.41], [8.743, 1.303, 10.464], [6.676, 9.743, 8.055], [6.801, 7.912, 6.312], [5.627, 1.62, 7.732], [6.175, 0.134, 5.656], [6.714, 9.254, 21.184], [0.434, 5.36, 7.055], [0.163, 8.031, 6.362], [10.351, 8.584, 9.52], [1.176, 8.968, 10.414], [6.23, 4.606, 12.977], [8.246, 7.418, 15.583], [0.928, 6.899, 7.268], [2.892, 5.455, 8.846], [7.207, 5.324, 6.33], [4.431, 0.473, 11.253], [2.655, 2.961, 12.064], [2.577, 4.32, 11.234], [10.3, 0.232, 13.268], [1.479, 2.618, 17.574], [1.408, 0.208, 22.617], [10.152, 8.313, 24.627], [6.636, 1.939, 21.047], [6.382, 4.293, 17.81], [3.155, 1.624, 23.1], [1.736, 2.052, 15.435], [5.045, 2.701, 18.122], [6.656, 0.255, 24.572], [4.267, 1.467, 15.556], [10.153, 6.873, 23.104], [6.825, 1.094, 16.8], [5.008, 5.729, 18.182], [8.464, 6.064, 20.242], [4.903, 7.988, 22.813], [6.672, 6.54, 21.033], [8.565, 9.66, 20.695], [7.432, 10.098, 13.8], [4.904, 9.461, 24.202], [8.415, 5.459, 22.618], [3.154, 0.255, 24.573], [8.401, 7.985, 22.816], [4.828, 2.52, 20.123], [0.086, 9.491, 20.846], [7.793, 5.801, 18.314], [6.65, 8.314, 24.63], [4.904, 2.739, 22.81], [6.656, 5.504, 24.572], [4.904, 4.21, 24.201], [1.367, 8.011, 20.306], [5.304, 0.571, 12.607], [10.157, 5.504, 24.577], [3.154, 5.506, 24.575], [3.155, 8.315, 24.628], [8.415, 0.208, 22.618], [1.406, 5.458, 22.618], [10.156, 0.253, 24.575], [1.534, 4.777, 20.521], [9.468, 4.308, 20.391], [8.405, 2.736, 22.815], [2.897, 6.628, 21.016], [3.737, 9.537, 16.783], [2.664, 7.069, 16.881], [1.404, 7.986, 22.817], [8.651, 8.03, 19.487], [1.512, 0.577, 20.117], [3.153, 6.875, 23.102], [6.652, 6.875, 23.104], [1.405, 9.46, 24.203], [6.131, 4.204, 19.963], [8.036, 2.975, 18.39], [4.701, 7.855, 19.659], [4.909, 0.212, 22.617], [10.156, 3.064, 24.624], [8.405, 9.459, 24.202], [6.653, 3.065, 24.626], [1.407, 2.736, 22.813], [1.407, 4.21, 24.202], [4.81, 0.651, 17.334], [3.157, 3.064, 24.627], [2.663, 1.133, 18.238], [4.854, 5.863, 20.3], [6.654, 1.626, 23.102], [8.237, 0.592, 19.39], [10.12, 1.563, 20.989], [8.408, 4.21, 24.202], [4.85, 9.541, 20.715], [8.541, 4.248, 14.212], [8.476, 2.579, 20.368], [10.156, 1.623, 23.101], [4.906, 5.46, 22.616], [3.135, 1.584, 20.989], [2.183, 4.426, 17.148], [0.216, 6.27, 16.592], [10.343, 6.713, 21.017], [10.324, 2.807, 14.526], [6.161, 8.957, 17.358], [2.752, 9.481, 20.735], [1.76, 8.821, 12.686], [3.344, 1.72, 11.191], [1.794, 9.037, 16.774], [8.88, 9.714, 16.72], [10.495, 1.125, 18.119], [9.573, 7.628, 13.442], [1.257, 3.101, 19.506], [1.167, 0.296, 11.91], [8.657, 1.178, 17.365], [0.603, 4.477, 14.178], [9.235, 1.313, 15.121], [9.162, 9.186, 14.569], [1.238, 9.167, 18.693], [10.162, 3.167, 16.509], [7.88, 7.874, 17.566], [2.59, 0.578, 13.491], [6.442, 4.23, 15.754], [9.635, 6.016, 14.874], [3.513, 4.221, 20.398], [4.574, 7.704, 17.544]]}, "structure_after_r2SCAN": {"cell_angstrom": [10.5, 10.5, 30.0], "elements": "O O O O O Si Si O Si Si Si Si O O O O O O Si O O O Si O Si Si O Si Si O O O O O O Si O O O O Si O O O O Si Si Si O O O Si Si Si O O O O O O O Si O O O Si O O Si Si O O Hf O O O Hf Hf O O O O Hf O O Hf O O Hf O Hf O O O Hf O O O O O Hf Hf O O O O O O O Hf O O O O O O O Hf Hf Hf Hf O O O O O Hf O O Hf Hf O O Hf Hf O O Hf Hf O Hf Hf O O O O O U O O O O In O O O O U U O O U O O In O O In O In", "tags": "00011101110100101100001110110011101000110001010010101100001001111000111112211211212111211122221112222112222221121112112221112222221211211211122111111111111111111111111111", "positions_angstrom": [[0.65, 7.372, 8.823], [7.923, 1.244, 9.052], [8.606, 9.774, 6.039], [3.259, 3.205, 13.45], [3.463, 9.762, 11.048], [8.23, 6.64, 10.047], [7.054, 9.508, 6.482], [7.191, 6.43, 11.28], [8.457, 3.93, 9.594], [6.29, 5.078, 11.354], [3.577, 5.791, 7.414], [6.727, 1.03, 13.015], [9.646, 9.429, 8.347], [1.666, 3.479, 5.487], [9.094, 7.956, 10.359], [0.365, 2.667, 7.585], [0.346, 9.26, 15.241], [3.0, 7.074, 10.974], [6.63, 6.561, 7.217], [2.725, 1.775, 7.109], [2.504, 6.864, 6.815], [7.392, 6.573, 8.662], [2.947, 1.93, 14.458], [1.08, 6.329, 18.872], [6.747, 3.966, 14.2], [6.426, 0.661, 8.789], [5.477, 0.543, 10.057], [1.339, 6.134, 17.229], [10.016, 9.482, 6.779], [9.395, 3.806, 5.714], [9.361, 2.812, 10.348], [9.195, 5.339, 9.912], [1.044, 2.555, 12.168], [0.58, 0.2, 6.596], [6.713, 2.366, 13.918], [1.262, 1.297, 7.598], [8.175, 3.65, 8.027], [7.003, 2.709, 5.788], [7.038, 3.954, 10.441], [4.883, 5.339, 10.625], [0.353, 3.848, 6.438], [1.536, 0.612, 9.027], [5.041, 6.431, 7.506], [9.822, 0.222, 10.709], [3.737, 4.37, 6.668], [2.423, 8.499, 11.303], [5.783, 1.675, 6.097], [3.136, 2.977, 6.103], [4.758, 0.649, 19.301], [4.432, 2.27, 5.37], [7.681, 1.302, 11.736], [7.929, 3.869, 6.441], [3.324, 5.593, 10.389], [8.694, 1.346, 10.476], [6.676, 9.743, 8.055], [6.801, 7.912, 6.312], [5.627, 1.62, 7.732], [6.175, 0.134, 5.656], [6.422, 9.438, 21.071], [0.434, 5.36, 7.055], [0.163, 8.031, 6.362], [10.331, 8.568, 9.508], [1.121, 8.986, 10.417], [6.047, 4.676, 12.902], [8.047, 7.584, 15.454], [0.928, 6.899, 7.268], [2.892, 5.455, 8.846], [7.207, 5.324, 6.33], [4.369, 0.612, 11.196], [2.591, 3.103, 11.983], [2.506, 4.499, 11.233], [10.294, 0.42, 13.197], [1.263, 2.841, 17.464], [1.109, 0.407, 22.489], [9.854, 8.512, 24.499], [6.352, 2.121, 20.911], [6.106, 4.48, 17.713], [2.857, 1.824, 22.972], [1.543, 2.23, 15.288], [4.789, 2.877, 18.021], [6.358, 0.454, 24.444], [4.097, 1.686, 15.497], [9.855, 7.072, 22.975], [6.614, 1.27, 16.684], [4.715, 5.908, 18.05], [8.171, 6.244, 20.146], [4.605, 8.187, 22.685], [6.371, 6.736, 20.897], [8.264, 9.84, 20.57], [7.288, 10.206, 13.776], [4.606, 9.66, 24.074], [8.117, 5.658, 22.49], [2.856, 0.454, 24.445], [8.103, 8.184, 22.688], [4.528, 2.712, 20.017], [-0.234, 9.632, 20.82], [7.513, 5.976, 18.208], [6.352, 8.513, 24.502], [4.606, 2.938, 22.682], [6.357, 5.703, 24.444], [4.606, 4.41, 24.072], [1.064, 8.188, 20.228], [5.201, 0.716, 12.568], [9.859, 5.703, 24.449], [2.856, 5.705, 24.447], [2.857, 8.514, 24.5], [8.117, 0.407, 22.49], [1.108, 5.657, 22.49], [9.858, 0.452, 24.447], [1.243, 4.985, 20.412], [9.136, 4.482, 20.272], [8.106, 2.936, 22.687], [2.596, 6.815, 20.892], [3.551, 9.745, 16.666], [2.353, 7.36, 16.835], [1.105, 8.185, 22.688], [8.387, 8.207, 19.374], [1.202, 0.725, 20.096], [2.854, 7.075, 22.974], [6.354, 7.074, 22.975], [1.106, 9.66, 24.074], [5.833, 4.392, 19.845], [7.768, 3.157, 18.258], [4.385, 8.046, 19.529], [4.611, 0.411, 22.489], [9.858, 3.263, 24.496], [8.107, 9.658, 24.074], [6.354, 3.264, 24.498], [1.109, 2.935, 22.685], [1.108, 4.409, 24.074], [4.608, 0.828, 17.257], [2.858, 3.263, 24.499], [2.405, 1.323, 18.078], [4.559, 6.06, 20.18], [6.355, 1.826, 22.974], [8.007, 0.77, 19.22], [9.842, 1.738, 20.852], [8.11, 4.409, 24.074], [4.555, 9.713, 20.618], [8.353, 4.389, 14.118], [8.187, 2.748, 20.249], [9.858, 1.822, 22.972], [4.607, 5.66, 22.488], [2.826, 1.776, 20.864], [1.95, 4.663, 17.011], [-0.056, 6.423, 16.489], [10.062, 6.864, 20.894], [10.146, 2.938, 14.359], [5.932, 9.13, 17.264], [2.457, 9.645, 20.682], [1.738, 8.941, 12.677], [3.331, 1.896, 11.104], [1.594, 9.407, 16.801], [8.662, 9.885, 16.581], [10.259, 1.334, 17.914], [9.482, 7.806, 13.401], [0.952, 3.341, 19.345], [1.128, 0.409, 11.818], [8.429, 1.399, 17.218], [0.399, 4.603, 14.006], [9.064, 1.446, 14.971], [9.048, 9.353, 14.519], [0.923, 9.452, 18.677], [9.95, 3.357, 16.321], [7.634, 8.028, 17.441], [2.525, 0.75, 13.399], [6.235, 4.372, 15.664], [9.411, 6.142, 14.778], [3.219, 4.414, 20.272], [4.327, 7.883, 17.41]]}, "run_times": ["melt and quench of 2 cells with the learned potential PET-MAD, 64 runs (170 atoms): 2,720 to 5,560 s each on 4 vCPUs (AMD EPYC, Intel Xeon).", "r²SCAN relaxation, 128 runs (170 atoms): 458 to 3,159 s each on 16 vCPUs (AMD EPYC, Intel Xeon).", "HSE06 single point, 4 runs (170 atoms): 828 to 1,350 s each on 16 vCPUs (AMD EPYC, Intel Xeon)."]}